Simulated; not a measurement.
{"material": "amorphous B₄₉Si₃₀Al₂₁ oxide", "family": "silicate glasses and oxynitrides", "design": {"base": "B", "second": "Si", "second_percent": 30, "third": "Al", "third_percent": 21, "fourth": null, "fourth_percent": 0, "nitrogen": 0}, "nominal_atomic_percent": {"Al": 7.92, "B": 18.49, "O": 62.26, "Si": 11.32}, "method": "The learned potential PET-MAD-S 1.6 cooled 6 melts of about 98 atoms (starting temperature 3800 to 4500 K) at 110 to 120 K/ps, with its pressure corrected to DFT's, to 45% of their starting temperature, and then to 300 K in a few ps. r²SCAN+rVV10 then relaxed each glass's atoms and volume at 0 K. Springs kept the hot anions from pairing. So fast a quench leaves more disorder than a real glass has, and the composition may really crystallise or unmix. VASP then calculated the cells in r²SCAN+rVV10 at one k-point, without spin. A cell counts as relaxed if no force is over 0.15 eV/Å. A learned potential proposes how the ions follow a strain or a field, and directions in which it slides are pinned. That can leave one cell's modulus a fifth too high. The moduli are Voigt's averages, an upper bound. Neighbours are counted within 1.32 times the cation's usual distance to its three nearest anions, and their means are over the cations. The mean bond length averages each kind of bond's median. The formation energy is from the elements' crystals and molecules, whose runs had their own cutoff and k-meshes, with no correction. The electrons' responses are plain r²SCAN's. The spectrum is of independent electrons on a finer mesh, with the empty bands raised by HSE06's shift. Tauc's line is fitted where α is 30,000 to 200,000 per cm, and no gap is given where it ends well below the cells' lowest transitions. The index is at 633 nm, from ε∞ in a finite field, with that spectrum's dispersion.", "check_against_measurements": {"summary": "Against measurements on dense films and bulk glasses of oxides and oxynitrides, this method's mean error, and its root-mean-square error in a change, were: density 1% low and 5% (45 cases); Young's modulus 18% low and 21% (29 cases); index 1% high and 3% (34 cases); dielectric constant κ 3% low and 37% (76 cases); Tauc gap 13% low and 23% (31 cases, and 1 with no value). Over amorphous materials of all sorts, they were 1% high and 2% for 50 bond lengths, and 1% high and 13% for 53 coordination numbers. No formation energy or thermal conductivity was compared.", "properties": {"density": {"bar": "met", "least_change_taken_as_resolved": "12%"}, "Young's modulus": {"bar": "missed, with an error in a change of 21% (23% among films), against a bar of 11% and 64% for predicting no change", "least_change_taken_as_resolved": "26%"}, "refractive index": {"bar": "missed, with an error in a change of 4.1% among films, against a bar of 3.5% and 19% for predicting no change", "least_change_taken_as_resolved": "7%"}, "dielectric constant κ": {"bar": "missed, with an error in a change of 37% (45% among films), against a bar of 15% and 90% for predicting no change", "least_change_taken_as_resolved": "57%"}, "Tauc gap": {"bar": "missed, with an error in a change of 23%, against a bar of 9% and 39% for predicting no change", "least_change_taken_as_resolved": "26%"}, "mean bond length": {"bar": "missed, with an error in a change of 2.7% among films, against a bar of 2% and 22% for predicting no change", "least_change_taken_as_resolved": "4%"}, "mean coordination number": {"bar": "missed, with an error in a change of 13% (15% among films), against a bar of 10% and 69% for predicting no change", "least_change_taken_as_resolved": "17%"}}}, "density_g_per_cm3": {"mean": 2.102, "standard_error": 0.026, "cells": 6}, "youngs_modulus_gpa": {"mean": 49.759, "standard_error": 2.525, "cells": 6}, "refractive_index": {"mean": 1.475, "standard_error": 0.004, "cells": 4}, "static_dielectric_constant": {"mean": 4.018, "standard_error": 0.043, "cells": 4}, "tauc_gap_ev": {"mean": 7.462, "standard_error": 0.073, "cells": 4}, "mean_coordination": {"mean": 3.556, "standard_error": 0.015, "cells": 6}, "mean_bond_length_angstrom": {"mean": 1.55, "standard_error": 0.005, "cells": 6}, "formation_energy_ev_per_atom": {"mean": -2.785, "standard_error": 0.004, "cells": 6}, "reuss_lower_bound_on_youngs_modulus_gpa": 39.918, "neighbours": {"Al": {"O": {"number": 4.17, "median_distance_angstrom": 1.761}}, "B": {"O": {"number": 3.018, "median_distance_angstrom": 1.368}}, "O": {"Al": {"number": 0.533, "median_distance_angstrom": 1.761}, "B": {"number": 0.894, "median_distance_angstrom": 1.368}, "Si": {"number": 0.728, "median_distance_angstrom": 1.618}}, "Si": {"O": {"number": 4.0, "median_distance_angstrom": 1.618}}}, "spectrum": {"note": "Near and below the gap it includes the defect states that so fast a quench leaves.", "photon_energy_ev": [6.5, 7.0, 7.5, 8.0, 8.5, 9.0, 9.5, 10.0, 10.5], "epsilon_2": [0.001, 0.007, 0.041, 0.112, 0.28, 0.591, 1.133, 1.517, 1.675]}, "notes_on_the_results": {"remarks": ["HSE06's highest filled and lowest empty levels at Γ, which may be a defect's, lie 6.57, 6.81, 6.20, 6.76 eV apart in the cells. It puts the six levels on each side of the gap 1.13 eV further apart, on average, than r²SCAN does.", "Tauc's line is fitted to the cells' mean r²SCAN spectrum of independent electrons, raised by that much, where α is 30,000 to 200,000 cm⁻¹. α first reaches 10,000 cm⁻¹ at 7.55 eV and 100,000 cm⁻¹ at 8.80 eV.", "The cells' own indices are 1.482, 1.470, 1.482, 1.466, and those cells' mean density is 2.079 g/cm³."]}, "run_times": ["melt and quench on the learned potential PET-MAD-S 1.6 (with VASP's single points, to correct its pressure), 6 runs (98 to 101 atoms): 4,724 to 5,955 s each on 4 vCPUs (AMD EPYC).", "r²SCAN+rVV10 relaxation in VASP, 6 runs (98 to 101 atoms): 207 to 1,908 s each on 16 vCPUs (AMD EPYC, Intel Xeon).", "r²SCAN response to a field in VASP, 4 runs (98 to 101 atoms): 761 to 1,829 s each on 16 vCPUs (AMD EPYC, Intel Xeon).", "r²SCAN response to a field in VASP (again, by damped steps, as the Born charges had missed their sum rule), 4 runs (98 to 101 atoms): 1,901 to 2,195 s each on 16 vCPUs (AMD EPYC, Intel Xeon).", "r²SCAN+rVV10 force constants in VASP, 4 runs (98 to 101 atoms): 473 to 536 s each on 16 vCPUs (AMD EPYC).", "r²SCAN+rVV10 elastic constants in VASP, 6 runs (98 to 101 atoms): 827 to 1,197 s each on 16 vCPUs (AMD EPYC).", "HSE06 levels in VASP, 4 runs (98 to 101 atoms): 113 to 206 s each on 16 vCPUs (AMD EPYC, Intel Xeon).", "r²SCAN optical spectrum in VASP, 4 runs (98 to 101 atoms): 361 to 586 s each on 16 vCPUs (AMD EPYC)."]}